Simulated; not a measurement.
{"formula": "Ti4C3", "space_group": "C2/m", "property": "electric field gradients and quadrupole couplings", "method": {"name": "r²SCAN", "program": "dft", "known_error": "In our tests on 74 crystals, 83 quadrupole couplings of various elements lay typically 10% from the measured ones, and within 25% four times in five, though small ones can be far off."}, "notes": ["The gradients are for atoms at rest. Vzz is the tensor's principal value of largest size. A coupling is the size of eQVzz/h, for the isotope's tabulated quadrupole moment Q (Stone, IAEA, INDC(NDS)-0833, 2021). A site's number counts its element's sites in the structure's order."], "caution": "Some of these results are doubtful; see the notes after them.", "values": {"sites": {"Ti1": {"Vzz_1e21_V_per_m2": -2.85, "asymmetry": 0.84, "Vzz_axis": "towards a neighbouring C", "isotope": "49Ti", "quadrupole_coupling_size_MHz": 17.0, "highest_NQR_line_MHz": 3.37}, "Ti2": {"Vzz_1e21_V_per_m2": 3.99, "asymmetry": 0.58, "Vzz_axis": "at 71° to its shortest bond (to C)", "isotope": "49Ti", "quadrupole_coupling_size_MHz": 23.8, "highest_NQR_line_MHz": 4.92}, "C1": {"Vzz_1e21_V_per_m2": -1.02, "asymmetry": 0.34}, "C2": {"Vzz_1e21_V_per_m2": 0.92, "asymmetry": 0.15}}}, "structure": {"cell": {"a": 11.187, "b": 3.093, "c": 5.251, "beta": 117.33}, "sites": [["Ti", "4i", 0.1315, 0, 0.4591], ["Ti", "4i", 0.3713, 0, 0.0248], ["C", "2a", 0, 0, 0], ["C", "4i", 0.2628, 0, 0.2671]], "relaxed_in": "r²SCAN", "starting_structure": "a calculated one from the Alexandria database"}, "ground_state": {"method": "r²SCAN", "program": "dft", "energy_above_hull_meV_per_atom": 116, "magnetic_order": "none"}, "notes_on_the_results": {"notes": ["At C1 and C2, a coarser mesh of k-points may change the gradient by up to a quarter, or by 0.04 × 10²¹ V/m² where it is small.", "Where the asymmetry is near 1, Vzz's sign and axis say little."]}, "run_times": {"this_property": ["r²SCAN single point with electric field gradients, 2 runs (7 atoms): 9 s (2,304 k-points) and 18 s (5,184 k-points) on 16 vCPUs (AMD EPYC)."]}}